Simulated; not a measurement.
{"formula": "SrNb2O4", "space_group": "Pbcm", "property": "Bader charges", "method": {"name": "r²SCAN, with Bader's analysis of the density", "program": "our DFT code", "known_error": "In our tests on over 100 crystals, our DFT code's and VASP's mean charges of an element differed by 0.01 e in the median, and by about 0.3 e at most, in perchlorates, where our DFT code's match a calculation with all the electrons."}, "notes": ["A Bader charge is not an oxidation state: in a salt it's usually smaller, and in an alloy it also counts how the atoms share the space.", "Our own script averages the atoms' charges, and gives any maximum of the density on a bond between two like atoms of a non-metal or metalloid to those atoms.", "The remaining notes are on the crystal's structure and ground state.", "The gap in r²SCAN is typically 20 to 30% too narrow, by our tests."], "values": {"mean_charges_e": {"Sr": 1.61, "Nb": 1.81, "O": -1.31}, "mean_basin_volumes_Å3": {"Sr": 18.0, "Nb": 11.5, "O": 13.2}}, "structure": {"cell": {"a": 5.092, "b": 12.537, "c": 5.879}, "sites": [["Sr", "4d", 0.1987, 0.0036, 0.25], ["Nb", "4c", 0.3454, 0.25, 0], ["Nb", "4d", 0.1572, 0.7472, 0.25], ["O", "4d", 0.4876, 0.6461, 0.25], ["O", "4d", 0.4886, 0.8507, 0.25], ["O", "8e", 0.0093, 0.1445, 0.5044]], "relaxed_in": "r²SCAN", "starting_structure": "a calculated one from the Materials Project"}, "ground_state": {"method": "r²SCAN", "program": "our DFT code", "energy_above_hull_meV_per_atom": 0, "magnetic_order": "none"}, "run_times": {"this_property": ["Our DFT code, r²SCAN single point with Bader charges (28 atoms, 120 k-points): 16 s on 16 vCPUs (AMD EPYC)."]}}